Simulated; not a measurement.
{"formula": "TaNbC", "space_group": "C2/m", "property": "Bader charges", "method": {"name": "r²SCAN, with Bader's analysis of the density", "program": "our DFT code", "known_error": "In our tests on over 100 crystals, our DFT code's and VASP's mean charges of an element differed by 0.01 e in the median, and by about 0.3 e at most, in perchlorates, where our DFT code's match a calculation with all the electrons."}, "notes": ["A Bader charge is not an oxidation state: in a salt it's usually smaller, and in an alloy it also counts how the atoms share the space.", "Our own script averages the atoms' charges, and gives any maximum of the density on a bond between two like atoms of a non-metal or metalloid to those atoms.", "Electrons between the atoms, as in an electride, count as an atom's unless the density has a maximum there.", "The values leave out spin–orbit coupling."], "values": {"mean_charges_e": {"Ta": 0.92, "Nb": 1.02, "C": -1.94}, "mean_basin_volumes_Å3": {"Ta": 15.9, "Nb": 14.8, "C": 11.2}}, "structure": {"cell": {"a": 11.3, "b": 3.121, "c": 5.409, "beta": 118.59}, "sites": [["Ta", "4i", 0.1239, 0, 0.4574], ["Nb", "4i", 0.3758, 0, 0.0427], ["C", "4i", 0.2507, 0, 0.2532]], "relaxed_in": "r²SCAN", "starting_structure": "a calculated one from the Alexandria database"}, "ground_state": {"method": "r²SCAN", "program": "our DFT code", "energy_above_hull_meV_per_atom": 4, "magnetic_order": "none"}, "run_times": {"this_property": ["Our DFT code, r²SCAN single point with Bader charges (6 atoms, 1,125 k-points): 33 s on 4 vCPUs (AMD EPYC)."]}}